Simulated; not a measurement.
{"formula": "BeCdGe2As4", "space_group": "I-4", "property": "surface energy and band edges", "of": {"face": "(0 0 1)", "terminations": ["half a plane of CdGe, with 2 As at 1.51 Å beneath it as cut", "half a plane of CdGe, with 2 As at 1.51 Å beneath it as cut"]}, "method": {"name": "r²SCAN on a slab, with HSE06 for the band edges that are marked so", "program": "dft", "known_error": "In our tests on ten faces, ionisation energies were on average 0.4 eV off in HSE06 and 0.8 in r²SCAN, and up to 1.1 and 1.7 too low (MgO), and seven faces' affinities 0.3 and 0.4 eV off on average, and up to 0.9 and 1.2; the surface energy is untested."}, "notes": ["The band edges are the crystal's own, and leave out the face's states in the gap, which either side may hold.", "The cut leaves half of one plane on each side, and a face that ends in a whole plane can have very different values.", "The cut breaks 6.2 Cd–As (2.59 Å) and 6.2 Ge–As (2.43 Å) bonds per nm², for the two new faces together.", "The slab's two sides end in the same planes, but their atoms may lie differently, so its energy and stress are their means, and any pair of numbers has one for each.", "The slab is bare and stoichiometric. A learned potential (PET-OMat) chose its cut and starting positions, from which r²SCAN relaxed it, with its middle held. A reconstruction may have been missed."], "caution": "Some of these results are doubtful; see the notes after them.", "structure": {"cell": {"a": 5.66, "c": 11.203}, "sites": [["Be", "2a", 0, 0, 0], ["Cd", "2c", 0, 0.5, 0.25], ["Ge", "2b", 0, 0, 0.5], ["Ge", "2d", 0, 0.5, 0.75], ["As", "8g", 0.2254, 0.2497, 0.8849]], "relaxed_in": "r²SCAN", "starting_structure": "a calculated one from the Open Quantum Materials Database", "slab": {"atoms": 64, "thickness_A": 22.4, "surface_cell": {"a": 5.66, "b": 11.32, "gamma": 90.0}}}, "values": {"mean_surface_energy_J_per_m2": 0.85, "ionisation_energy_eV": [4.38, 4.35], "electron_affinity_eV": [3.73, 3.71], "ionisation_energy_hse06_eV": [4.48, 4.44], "electron_affinity_hse06_eV": [3.46, 3.43], "empty_surface_states_below_conduction_bottom_eV": 0.26, "mean_tensile_surface_stress_averaged_over_directions_N_per_m": 1.6, "outer_atoms_move_out_from_slab_middle_A": [{"Cd": -0.48, "Ge": -0.62}, {"Cd": -0.44, "Ge": -0.59}]}, "ground_state": {"method": "r²SCAN", "program": "dft", "energy_above_hull_meV_per_atom": 39, "magnetic_order": "none"}, "notes_on_the_results": {"notes": ["Relaxing forms new As–As bonds of 2.54 Å.", "It moves Ge atoms by up to 1.0 Å, so the values are of a face that has rearranged, and may no longer end as it was cut.", "Another cut of this face gives 0.79 J/m², as the mean of its two sides.", "Another cut of this face, which the learned potential puts about as low or lower, wasn't calculated to the end or failed a check.", "The remaining notes are on the crystal's structure and ground state.", "At its size, the gap in r²SCAN is typically 20 to 40% too narrow, by our tests, and can be under half the real one."]}, "run_times": {"this_property": ["The learned potential PET-OMat, first guess at the structure, which DFT may not use (8 atoms): 9 s on 4 vCPUs (AMD EPYC).", "The learned potential PET-OMat, screening and relaxations of candidate slabs, 3 runs (at most 128 atoms): from 82 s (1 face) to 6.0 min (14 faces) on 16 vCPUs (AMD EPYC), summing to 8.8 min.", "r²SCAN relaxation in a fixed cell (32 atoms, 8 k-points, cell with vacuum, 5 steps): 93 s on 4 vCPUs (Intel Xeon 6975P-C).", "r²SCAN single point, 2 runs: 16 s (8 atoms, 180 k-points) and 2.0 min (32 atoms, 15 k-points, cell with vacuum) on 4 vCPUs (Intel Xeon).", "r²SCAN relaxation in a fixed cell, 8 runs (cell with vacuum): from 53 s (48 atoms, 8 k-points, 6 steps) to 6.3 min (64 atoms, 24 k-points, 7 steps) on 16 vCPUs (AMD EPYC), summing to 17 min.", "r²SCAN single point, 25 runs: from 14 s (48 atoms, 6 k-points, cell with vacuum) to 3.4 min (64 atoms, 48 k-points, cell with vacuum) on 16 vCPUs (AMD EPYC), summing to 31 min.", "r²SCAN single point, 3 runs: from 14 s (8 atoms, 150 k-points) to 40 s (32 atoms, 6 k-points, cell with vacuum) on 4 vCPUs (AMD EPYC), summing to 69 s.", "r²SCAN single point with band energies, 3 runs (15 k-points, cell with vacuum): from 92 s (48 atoms, bands at 18 k-points) to 3.1 min (64 atoms, bands at 22 k-points) on 16 vCPUs (AMD EPYC), summing to 7.8 min.", "r²SCAN single point with band energies, 2 runs (8 atoms, bands at 1 k-point): 5 s (75 k-points) and 6 s (5×5×5 k-mesh) on 4 vCPUs (AMD EPYC).", "HSE06 single point with band energies (8 atoms, 75 k-points, bands at 3 k-points): 26 s on 16 vCPUs (AMD EPYC).", "HSE06 single point, 4 runs (6 k-points, cell with vacuum): from 1.8 min (32 atoms) to 4.3 min (48 atoms) on 16 vCPUs (AMD EPYC), summing to 12 min.", "Together these used 21 vCPU-hours.", "These runs were for 6 cuts of its faces together."]}}